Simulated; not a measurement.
{"formula": "C3H11AlOSi", "space_group": "C2/c", "property": "Seebeck coefficient against doping and temperature", "of": {"carriers": "holes"}, "method": {"name": "Boltzmann equation at a constant relaxation time, on HSE06's bands with spin–orbit coupling, as our own script fitted them to its levels and r²SCAN's", "program": "The DFT code and BoltzTraP2 26.3.1", "known_error": "In our only tests with gaps over 1 eV in r²SCAN, on three oxides and TiCoSb, whose gaps reach 2.2 eV, it fell short of all 14 measured coefficients, typically by a third. Our checks add no k-points between the lines that a note describes, so a value can occasionally be off by several times what they show, above all where many bands cross near an edge, as in a supercell."}, "notes": ["Each mass is that of one parabolic band with as many holes and the same conductivity or Seebeck coefficient.", "While one sign of carrier conducts, the coefficient depends on how the relaxation time changes with energy, and not on its length. The second set of values has scattering in proportion to the density of states, which in doped crystals missed measurements by more, nearly always falling short, and sometimes had the wrong sign.", "The highest power factor is sought among the dopings of 10¹⁷ to 10²¹ per cm³ that give the coefficient the carriers' own sign, and leave the Fermi level within 0.5 eV of the gap.", "Doping only moves the Fermi level in the static crystal's bands, which is crude at 10²¹ per cm³. Phonon drag and polarons are left out, and whether the crystal can be so doped or so heated isn't calculated.", "The remaining notes are on the crystal's structure and ground state.", "The gap in r²SCAN+rVV10 is typically 20 to 30% too narrow, by our tests."], "caution": "Some of these results are doubtful; see the notes after them.", "values": {"net_doping_per_cm3": [1e+18, 1e+19, 1e+20, 1e+21], "seebeck_coefficient_microvolt_per_K": {"300 K": [731, 532, 333, 131], "600 K": [771, 572, 374, 170], "900 K": [784, 585, 386, 180]}, "seebeck_coefficient_with_scattering_by_density_of_states_microvolt_per_K": {"300 K": [769, 571, 373, 171], "600 K": [792, 594, 394, 184], "900 K": [793, 595, 395, 185]}, "seebeck_coefficient_by_axis_microvolt_per_K": {"best conducting": {"300 K": [738, 540, 341, 136], "600 K": [775, 577, 378, 173], "900 K": [786, 587, 388, 182]}, "second": {"300 K": [658, 460, 259, null], "600 K": [null, null, null, null], "900 K": [null, null, null, null]}, "third": {"300 K": [null, null, null, null], "600 K": [null, null, null, null], "900 K": [null, null, null, null]}}, "conductivity_over_relaxation_time_1e18_per_ohm_m_s": {"300 K": [0.0058, 0.058, 0.58, 5.6], "600 K": [0.0056, 0.056, 0.56, 5.5], "900 K": [0.0052, 0.052, 0.52, 5.1]}, "conductivity_over_relaxation_time_by_axis_1e18_per_ohm_m_s": {"best conducting": {"300 K": [0.016, 0.16, 1.6, 16], "600 K": [0.016, 0.16, 1.6, 16], "900 K": [0.015, 0.15, 1.5, 15]}, "second": {"300 K": [0.0015, 0.015, 0.15, null], "600 K": [null, null, null, null], "900 K": [null, null, null, null]}, "third": {"300 K": [null, null, null, null], "600 K": [null, null, null, null], "900 K": [null, null, null, null]}}, "fermi_level_below_the_valence_band_top_eV": {"300 K": [-0.17, -0.11, -0.05, 0.03], "600 K": [-0.37, -0.25, -0.13, 0.01], "900 K": [-0.58, -0.4, -0.22, -0.02]}, "conductivity_mass_in_electron_masses": {"300 K": [4.8, 4.8, 4.8, 5.1], "600 K": [5.1, 5.1, 5.1, 5.1], "900 K": [5.4, 5.4, 5.4, 5.6]}, "seebeck_mass_in_electron_masses": {"300 K": [6.3, 6.3, 6.2, 5.0], "600 K": [4.3, 4.3, 4.2, 3.7], "900 K": [3.2, 3.1, 3.1, 2.7]}, "highest_power_factor_over_relaxation_time_1e10_W_per_m_K2_s": {"300 K": 11, "600 K": 16, "900 K": 17}, "doping_at_that_power_factor_per_cm3": {"300 K": 6e+20, "600 K": 9e+20, "900 K": 9e+20}, "seebeck_coefficient_at_that_power_factor_microvolt_per_K": {"300 K": 182, "600 K": 184, "900 K": 195}, "gap_of_these_bands_eV": 6.61}, "structure": {"cell": {"a": 19.071, "b": 7.558, "c": 9.619, "beta": 99.14}, "sites": [["Al", "8f", 0.0052, 0.1253, 0.1105], ["H", "8f", 0.0331, 0.3202, 0.0927], ["H", "8f", 0.0587, 0.1064, 0.291], ["H", "8f", 0.0707, 0.3642, 0.7894], ["H", "8f", 0.1038, 0.1744, 0.8856], ["H", "8f", 0.1127, 0.4463, 0.5078], ["H", "8f", 0.1621, 0.3438, 0.8519], ["H", "8f", 0.155, 0.2901, 0.4124], ["H", "8f", 0.1842, 0.1157, 0.2344], ["H", "8f", 0.2035, 0.3969, 0.5605], ["H", "8f", 0.207, 0.0682, 0.0674], ["H", "8f", 0.249, 0.0472, 0.7174], ["Si", "8f", 0.1288, 0.1655, 0.639], ["C", "8f", 0.1147, 0.2699, 0.8068], ["C", "8f", 0.1519, 0.3397, 0.5178], ["C", "8f", 0.1985, -0.0094, 0.6672], ["O", "8f", 0.0529, 0.0689, 0.5619]], "relaxed_in": "r²SCAN+rVV10", "starting_structure": "a measured one from the Crystallography Open Database"}, "ground_state": {"method": "r²SCAN+rVV10", "program": "dft", "energy_above_hull_meV_per_atom": 81, "magnetic_order": "none"}, "notes_on_the_results": {"notes": ["The bands are r²SCAN's, corrected by a fit to HSE06's own levels at 34 k-points. Near the edges the fit misses a point that is left out of it by about 2 meV, on average.", "The bands have a gap of 6.61 eV, against a gap of 5.83 eV in r²SCAN with spin–orbit coupling.", "Within 0.3 eV of their top, the valence bands have maxima at a point near k = (0.3, 0, 0.17) (2 valleys) and at a point near k = (0, 0.5, 0) (one valley, 0.12 eV lower). Here k is in the reciprocal axes of the conventional cell. Valleys with a barrier of under 15 meV between them count as one. Where two bands cross, the interpolation can make the crossing look like a valley.", "The sums count the calculated bands' states within 1.2 eV of the band edges, with BoltzTraP2's limit on the Fermi function's argument (fd._FD_XMAX) set to 60. For the second set, our script finds the mean squared velocity at each energy in bins of 0.005 meV, on up to eight randomly shifted k-meshes.", "BoltzTraP2 interpolated the bands from 1,484 k-points that symmetry leaves distinct, and misses further points near the edges by about 1 meV. The crystal's lattice planes lie up to 9.5 Å apart, so each k-point near a band edge was put on a line of 16 across the zone, at right angles to those planes. As a check, the sums were repeated with lines of half as many, and with a Fourier series that is smoother from one line to the next, each time with other random shifts. That changes the given tables of Seebeck coefficients and conductivities by 5% or less, with a coefficient's size taken as at least 86 μV/K and at most 500. Any that it changes by over 5%, or doesn't give, is null, as is an axis's coefficient wherever its conductivity is. So is any mass or power factor that rests on one, or itself changes by over 10%, or whose best doping isn't settled. The values along an axis are null wherever it conducts under 2% as well as the best, since the fit's errors of a few meV can exceed the bands' own dispersion along it.", "The values without an axis are for grains of all orientations side by side. In so low a symmetry the axes are the conductivity's principal ones, which are found anew at each doping and temperature. It can conduct under 5% as well along the second and along the third as it does at best, so the coefficient there is of little use.", "The remaining notes are on the crystal's structure and ground state.", "Its volume ends 7% smaller than in the measured structure from which it began. The calculation leaves out thermal and zero-point expansion."]}, "run_times": {"this_property": ["r²SCAN single point, 2 runs (68 atoms): 8 s (15 k-points) and 16 s (64 k-points) on 16 vCPUs (AMD EPYC).", "r²SCAN single point with band energies, 2 runs (68 atoms, 15 k-points): 11 s (bands at 15 k-points) and 22 s (bands at 52 k-points) on 16 vCPUs (AMD EPYC).", "r²SCAN+SOC single point with band energies, 7 runs (68 atoms, 15 k-points): from 9 s (bands at 4 k-points) to 93 s (bands at 66 k-points) on 16 vCPUs, summing to 5.3 min.", "Gaussian-process model of a hybrid's correction to the bands, 3 runs: 1 to 2 s each on 4 vCPUs (AMD EPYC), summing to 4 s.", "HSE06+SOC single point with band energies, 2 runs (68 atoms, 6 k-points, light settings): 2.5 min (bands at 12 k-points) and 4.2 min (bands at 18 k-points) on 32 vCPUs (Intel Xeon).", "r²SCAN+SOC single point with band energies, 14 runs (68 atoms, 15 k-points): from 2.5 min to 7.4 min (both of those: bands at 95 k-points) on 16 vCPUs (Intel Xeon), summing to 71 min.", "BoltzTraP2, band interpolation and Boltzmann transport, 3 runs (68 atoms, 18 bands): from 40 s (748 irreducible k-points) to 43 s (1,484 irreducible k-points) on 4 vCPUs (Intel Xeon), summing to 2.0 min.", "BoltzTraP2, band interpolation and search for valleys (68 atoms, 18 bands, 157 irreducible k-points): 4 s on 4 vCPUs (Intel Xeon).", "Together these used 24 vCPU-hours."]}}